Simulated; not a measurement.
{"formula": "Tl3SCl", "space_group": "C2/m", "property": "band gap", "method": {"name": "HSE06, without phonons or spin–orbit coupling, but for the values that name the coupling", "program": "dft", "known_error": "In our tests on 27 semiconductors to which it gave under 1 eV, HSE06 missed the measured gap by 0.2 eV on average."}, "notes": ["HSE06's band edges were sought on its k-mesh, at points where the ground state's bands lie at or near their edges, and where its own levels pointed to a narrower gap. So a place that symmetry doesn't fix is usually taken from those bands, and is only rough.", "The change that spin–orbit coupling makes to the gap is from HSE06 made self-consistent with it.", "In our tests on five halides of Tl or Pb, HSE06's gap with the coupling was 0.4 to 1.0 eV narrower than the measured one.", "Coordinates of k are in the reciprocal axes of the conventional cell."], "structure": {"cell": {"a": 12.25, "b": 4.056, "c": 12.13, "beta": 98.39}, "sites": [["Tl", "4i", 0.0943, 0, 0.2121], ["Tl", "4i", 0.1245, 0, 0.6093], ["Tl", "4i", 0.3817, 0, 0.0728], ["S", "4i", 0.254, 0, 0.8508], ["Cl", "4i", 0.3707, 0, 0.58]], "relaxed_in": "r²SCAN+rVV10", "starting_structure": "a calculated one from the Alexandria database"}, "values": {"band_gap_eV": 0.59, "gap_type": "indirect", "valence_top_at": "zone-boundary point k = (0, 0, 0.5)", "conduction_bottom_at": "zone-boundary point k = (0.5, 0.5, −0.5)", "least_direct_gap_eV": 1.5, "least_direct_gap_at": "near k = (0.16, 0, 0.46)", "band_gap_with_spin_orbit_eV": 0.5, "least_direct_gap_with_spin_orbit_eV": 1.3}, "ground_state": {"method": "r²SCAN+rVV10", "program": "dft", "energy_above_hull_meV_per_atom": 60, "band_gap_eV": 0.36, "band_gap_with_spin_orbit_eV": 0.27, "magnetic_order": "none"}, "run_times": {"this_property": ["HSE06 single point with band energies, 2 runs (10 atoms): 27 s (15 k-points, bands at 4 k-points) and 35 s (80 k-points, bands at 5 k-points) on 16 vCPUs.", "HSE06+SOC single point with band energies (10 atoms, 15 k-points, bands at 4 k-points): 1.7 min on 16 vCPUs (Intel Xeon).", "Together these used 43 vCPU-minutes."]}}